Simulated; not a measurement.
{"formula": "La3CuZn2", "space_group": "Cmmm", "property": "plasma frequency and Fermi velocity", "method": {"name": "r²SCAN", "program": "The DFT code and BoltzTraP2 26.3.1", "known_error": "In our tests on 28 metals, its plasma frequencies missed the measured ones by 13% in the median and were mostly too high, most of all in the magnets Fe and FeSn, at 1.7 and 2.6 times the measured."}, "notes": ["BoltzTraP2 interpolated the bands from 1519 irreducible k-points. The sums over the Fermi surface are at 300 K, without spin–orbit coupling. The plasma frequency is Drude's, unscreened. All electrons are taken to have one mean free path λ, which isn't calculated. Correlations that make electrons heavier are left out."], "values": {"plasma_frequency_eV": 3.71, "rms_fermi_velocity_1e5_m_per_s": 3.84, "resistivity_times_mean_free_path_1e-16_ohm_m2": 16.4, "lowest_plasma_frequency_eV": 3.64, "highest_plasma_frequency_eV": 3.77, "resistivity_times_mean_free_path_along_best_axis_1e-16_ohm_m2": 15.6, "resistivity_times_mean_free_path_along_worst_axis_1e-16_ohm_m2": 17.0}, "structure": {"cell": {"a": 5.262, "b": 15.736, "c": 3.716}, "sites": [["La", "2a", 0, 0, 0], ["La", "4i", 0, 0.3402, 0], ["Cu", "2c", 0.5, 0, 0.5], ["Zn", "4j", 0, 0.1756, 0.5]], "relaxed_in": "r²SCAN", "starting_structure": "a calculated one from the Alexandria database"}, "ground_state": {"method": "r²SCAN", "program": "dft", "energy_above_hull_meV_per_atom": 19, "magnetic_order": "none"}, "notes_on_the_results": {"notes": ["The plasma frequency is 3.77 eV along b, 3.74 along a and 3.64 along c, with a root mean square of 3.71. On their own k-mesh, these sums have 0.92 states per eV and atom at the Fermi level.", "The resistivity times λ is 15.6 × 10⁻¹⁶ Ω m² along c, 16.9 along b and 17.0 along a, with a harmonic mean of 16.4."]}, "run_times": {"this_property": ["r²SCAN single point with band energies (6 atoms, 288 k-points, bands at 100 k-points): 18 s on 4 vCPUs (Intel Xeon).", "r²SCAN single point with band energies, 6 runs (6 atoms, 288 k-points): from 9 s (bands at 224 k-points) to 24 s (bands at 1,519 k-points) on 16 vCPUs (AMD EPYC), summing to 76 s.", "BoltzTraP2, band interpolation and Boltzmann transport, 4 runs (6 atoms, 7 bands): from 4 s (100 irreducible k-points) to 17 s (1,519 irreducible k-points) on 4 vCPUs (Intel Xeon), summing to 32 s.", "Together these used 24 vCPU-minutes."]}}